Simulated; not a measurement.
{"formula": "Ra2CuHgO4", "space_group": "P4/mmm", "property": "altermagnetism and spin splitting", "method": {"name": "r²SCAN+U (U = 3 eV on Cu)", "program": "dft", "known_error": "Its classing of a given order agreed with a second analysis for all 137 antiferromagnets in our tests, so it is as sure as the calculated order and structure."}, "notes": ["In the calculated order, spins are opposed in all of the Cu–Cu pairs at 3.96 Å and in none at 5.60 Å. The real crystal's pattern can be another.", "The values leave out spin–orbit coupling.", "The remaining notes are on the crystal's structure and ground state.", "One compound that might be among its lowest competing phases, Ra₈Cu₄Hg₄O₁₇ (structure by analogy, space group C2/m, with 33 atoms in its primitive cell), went uncalculated, so the energy above the hull may be too low.", "Nearly all the compounds of Ra from which the hull is built are copies of like elements' compounds, so a missing competing phase is likelier than usual.", "In our tests on ten oxides and oxychlorides of divalent Cu, the gap in r²SCAN with a U missed measured ones by 0.4 eV on average, and was from 1.0 too narrow to 0.4 too wide.", "r²SCAN+U can choose the wrong magnetic order, or give one to a crystal that really has none."], "values": {"is_altermagnet": false, "largest_spin_moment_within_a_sphere_μB": 0.56}, "structure": {"cell": {"a": 3.961, "c": 9.827}, "sites": [["Ra", "2g", 0, 0, 0.1998], ["Cu", "1c", 0.5, 0.5, 0], ["Hg", "1d", 0.5, 0.5, 0.5], ["O", "2f", 0, 0.5, 0], ["O", "2h", 0.5, 0.5, 0.2993]], "relaxed_in": "r²SCAN+U (U = 3 eV on Cu)", "starting_structure": "a guess, made by putting other elements into another crystal's structure, with its cell estimated from like compounds, by learned potentials and a fit to DFT's volumes"}, "ground_state": {"method": "r²SCAN+U", "program": "dft", "energy_above_hull_meV_per_atom": 0, "magnetic_order": "antiferromagnetic"}, "notes_on_the_results": {"notes": ["It isn't an altermagnet, since a translation takes one spin's atoms to the other's, which makes the two spins' bands the same at every k-point. None of the orders that were searched is one."]}}